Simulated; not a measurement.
{"formula": "CaAgRhF6", "space_group": "P4_2nm", "property": "band gap under pressure", "method": {"name": "r²SCAN, from cells of slightly less and more volume with the shape and atoms relaxed, at 0 K", "program": "dft", "known_error": "In our tests of r²SCAN on nine mostly stiff crystals without moments, the gap's dE/d ln V was on average 1.0 eV from the measured one and its dE/dP 7 meV per GPa, though a soft crystal's error per GPa can be many times that."}, "notes": ["The remaining notes are on the crystal's structure and ground state.", "r²SCAN puts Cu's and Ag's filled d levels too high, so such a compound's gap is typically 1 to 2 eV too narrow, and can close."], "caution": "Some of these results are doubtful; see the notes after them.", "values": {"gap_slope_with_pressure_meV_per_GPa": -9.9, "gap_slope_with_log_volume_eV": 0.74, "least_direct_gap_slope_with_log_volume_eV": 0.74, "hydrostatic_bulk_modulus_GPa": 75.3}, "structure": {"cell": {"a": 5.111, "c": 10.268}, "sites": [["Ag", "2a", 0, 0, 0], ["Ca", "2a", 0, 0, 0.3274], ["Rh", "2a", 0, 0, 0.664], ["F", "4c", 0.1767, 0.1767, 0.5151], ["F", "4c", 0.1895, 0.1895, 0.805], ["F", "4c", 0.2251, 0.2251, 0.1721]], "relaxed_in": "r²SCAN", "starting_structure": "a calculated one from the Alexandria database"}, "ground_state": {"method": "r²SCAN", "program": "dft", "energy_above_hull_meV_per_atom": 38, "band_gap_eV": 2.16, "magnetic_order": "none"}, "notes_on_the_results": {"notes": ["With 2% less and more volume (steps of 0.02 in ln V), and the shape and atoms relaxed, the pressure changes by +1.58 and −1.43 GPa, which is a bulk modulus of 75.3 GPa. Each 1% of volume changes a by 0.43% and c by 0.14%.", "The r²SCAN gap changes by −16 meV when squeezed and by +13 meV when stretched, so dE/d ln V is 0.74 eV and dE/dP is −9.9 meV per GPa.", "The gap stays direct, so the least direct gap has nearly the same slope.", "Its elastic constants didn't settle whether the structure is mechanically stable, and these results are for it with its symmetry kept.", "A slope of under 1 eV in the volume is within the method's error, so even its sign is unsure."]}, "run_times": {"this_property": ["r²SCAN relaxation in a fixed cell, 5 runs (18 atoms, 150 k-points): from 13 s (3 steps) to 34 s (4 steps) on 16 vCPUs (AMD EPYC), summing to 1.7 min.", "r²SCAN single point with band energies, 3 runs (18 atoms, 75 k-points, bands at 15 k-points): 24 to 25 s each on 4 vCPUs (AMD EPYC), summing to 74 s.", "Together these used 32 vCPU-minutes."]}}